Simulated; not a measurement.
{"series": "on several surfaces: first InMe₂(dmp) binds at X–H and loses Me as CH₄; and in this step H₂O replaces the grafted group's Me with OH, releasing CH₄", "what_changes": "the surface", "about": "These values are gathered from the members' own records, and the series may have further members that aren't given here. A pair of members is compared in the methods that have both. The methods disagree on it if two put it in opposite orders, each by more than any stated margin, and it's otherwise too close to tell if one is within that margin. Signs are counted likewise. A percentage is null where the mean size is within the margin. Agreement between methods doesn't show that they're right.", "quantities": [{"quantity": "the barrier from the lowest earlier minimum on the surface to the saddle, in eV", "methods_and_checks": ["Plane-wave PAW DFT on slabs in VASP 6.6.1, with no zero-point terms. A learned potential proposed the structures, r²SCAN+rVV10 converged them, and any other method is a single point on those. This sort of step missed our check against measurements. Against 4 measured apparent activation energies, of silanes with silica's OH and of water with Al–CH₃, with zero-point terms added, r²SCAN+rVV10 was off by 0.27 eV on average (31% of their mean size), and too low in 2. On the same structures the error was 0.26 eV (30%) in HSE06-D3(BJ), 0.28 eV (33%) in rev-vdW-DF2, 0.48 eV (56%) in RPBE. Of 5 differences over 0.3 eV between those cases, r²SCAN+rVV10 had the right sign in 3, and was off by 0.45 eV (55%) on average. One reference was measured in supercritical CO₂, and one is our slope through two measured rates. No barrier of a metal precursor, or on a nitride, was checked. As a rough test of energies, one molecule's ligand exchanges in r²SCAN+rVV10 released this share of a whole cycle's measured heat, which includes the film's condensation: 72% for Al₂O₃. These checks, and any counts of repeated searches, are from calculations in our DFT code, another code. On our DFT code's structures for 81 cases, VASP's barriers and energies differed from that code's by a mean 0.016 eV in r²SCAN+rVV10 (1.4% of their mean size), by 0.009 eV or less in HSE06-D3(BJ) and RPBE (under 1%), and by 0.031 eV in rev-vdW-DF2 (3%). In the 38 quickest of 64 cases that were repeated whole, r²SCAN+rVV10's values differed by a median 0.013 eV (1%). But three of those searches ended with another path or site, and had values up to fourfold, or 1.5 eV, apart. RPBE has no dispersion term, so can put a state that dispersion binds, as it does a large adsorbed molecule, far too high. The methods' agreement is therefore also counted without it."], "members": [{"member": "amorphous InGaZnO₄ with 6.9 OH per nm²", "note": "Its own record lists a doubt. It counts from the gas bound at another site. It lies at whichever site of one amorphous patch its own search chose, so a difference from another member can be that of their sites.", "r²SCAN+rVV10": 1.53, "HSE06-D3(BJ)": 1.55, "rev-vdW-DF2": 1.44, "RPBE": 1.21}, {"member": "α-cristobalite SiO₂(101) with 4.9 single silanols per nm²", "r²SCAN+rVV10": 1.25, "HSE06-D3(BJ)": 1.39, "rev-vdW-DF2": 1.23, "RPBE": 1.27}], "agreement": {"margin": 0.03, "all methods but RPBE": {"on_each_member's_sign": {"agree": 2, "disagree": 0}, "on_each_pair's_order": {"agree": 1, "disagree": 0}}, "all methods": {"on_each_member's_sign": {"agree": 2, "disagree": 0}, "on_each_pair's_order": {"agree": 0, "disagree": 1}}, "HSE06-D3(BJ) against r²SCAN+rVV10": {"on_each_member's_sign": {"agree": 2, "disagree": 0}, "on_each_pair's_order": {"agree": 1, "disagree": 0}, "mean_difference": 0.08, "mean_absolute_difference_as_percent_of_the_mean_size": 5.8, "mean_absolute_difference_in_changes_between_members_as_percent_of_their_mean_size": 42.9}, "rev-vdW-DF2 against r²SCAN+rVV10": {"on_each_member's_sign": {"agree": 2, "disagree": 0}, "on_each_pair's_order": {"agree": 1, "disagree": 0}, "mean_difference": -0.055, "mean_absolute_difference_as_percent_of_the_mean_size": 4.0, "mean_absolute_difference_in_changes_between_members_as_percent_of_their_mean_size": 25.0}, "RPBE against r²SCAN+rVV10": {"on_each_member's_sign": {"agree": 2, "disagree": 0}, "on_each_pair's_order": {"agree": 0, "disagree": 1}, "mean_difference": -0.15, "mean_absolute_difference_as_percent_of_the_mean_size": 12.2, "mean_absolute_difference_in_changes_between_members_as_percent_of_their_mean_size": 121.4}}}, {"quantity": "the largest rise on the whole way from the reactants to the products, any desorption included, in eV", "methods_and_checks": ["Plane-wave PAW DFT on slabs in VASP 6.6.1, with no zero-point terms. A learned potential proposed the structures, r²SCAN+rVV10 converged them, and any other method is a single point on those. This sort of step missed our check against measurements. Against 4 measured apparent activation energies, of silanes with silica's OH and of water with Al–CH₃, with zero-point terms added, r²SCAN+rVV10 was off by 0.27 eV on average (31% of their mean size), and too low in 2. On the same structures the error was 0.26 eV (30%) in HSE06-D3(BJ), 0.28 eV (33%) in rev-vdW-DF2, 0.48 eV (56%) in RPBE. Of 5 differences over 0.3 eV between those cases, r²SCAN+rVV10 had the right sign in 3, and was off by 0.45 eV (55%) on average. One reference was measured in supercritical CO₂, and one is our slope through two measured rates. No barrier of a metal precursor, or on a nitride, was checked. As a rough test of energies, one molecule's ligand exchanges in r²SCAN+rVV10 released this share of a whole cycle's measured heat, which includes the film's condensation: 72% for Al₂O₃. These checks, and any counts of repeated searches, are from calculations in our DFT code, another code. On our DFT code's structures for 81 cases, VASP's barriers and energies differed from that code's by a mean 0.016 eV in r²SCAN+rVV10 (1.4% of their mean size), by 0.009 eV or less in HSE06-D3(BJ) and RPBE (under 1%), and by 0.031 eV in rev-vdW-DF2 (3%). In the 38 quickest of 64 cases that were repeated whole, r²SCAN+rVV10's values differed by a median 0.013 eV (1%). But three of those searches ended with another path or site, and had values up to fourfold, or 1.5 eV, apart. RPBE has no dispersion term, so can put a state that dispersion binds, as it does a large adsorbed molecule, far too high. The methods' agreement is therefore also counted without it."], "members": [{"member": "amorphous InGaZnO₄ with 6.9 OH per nm²", "note": "Its own record lists a doubt. It counts from the gas bound at another site. It lies at whichever site of one amorphous patch its own search chose, so a difference from another member can be that of their sites.", "r²SCAN+rVV10": 1.53, "HSE06-D3(BJ)": 1.55, "rev-vdW-DF2": 1.44, "RPBE": 1.21}, {"member": "α-cristobalite SiO₂(101) with 4.9 single silanols per nm²", "r²SCAN+rVV10": 1.25, "HSE06-D3(BJ)": 1.39, "rev-vdW-DF2": 1.23, "RPBE": 1.27}], "agreement": {"margin": 0.03, "all methods but RPBE": {"on_each_member's_sign": {"agree": 2, "disagree": 0}, "on_each_pair's_order": {"agree": 1, "disagree": 0}}, "all methods": {"on_each_member's_sign": {"agree": 2, "disagree": 0}, "on_each_pair's_order": {"agree": 0, "disagree": 1}}, "HSE06-D3(BJ) against r²SCAN+rVV10": {"on_each_member's_sign": {"agree": 2, "disagree": 0}, "on_each_pair's_order": {"agree": 1, "disagree": 0}, "mean_difference": 0.08, "mean_absolute_difference_as_percent_of_the_mean_size": 5.8, "mean_absolute_difference_in_changes_between_members_as_percent_of_their_mean_size": 42.9}, "rev-vdW-DF2 against r²SCAN+rVV10": {"on_each_member's_sign": {"agree": 2, "disagree": 0}, "on_each_pair's_order": {"agree": 1, "disagree": 0}, "mean_difference": -0.055, "mean_absolute_difference_as_percent_of_the_mean_size": 4.0, "mean_absolute_difference_in_changes_between_members_as_percent_of_their_mean_size": 25.0}, "RPBE against r²SCAN+rVV10": {"on_each_member's_sign": {"agree": 2, "disagree": 0}, "on_each_pair's_order": {"agree": 0, "disagree": 1}, "mean_difference": -0.15, "mean_absolute_difference_as_percent_of_the_mean_size": 12.2, "mean_absolute_difference_in_changes_between_members_as_percent_of_their_mean_size": 121.4}}}, {"quantity": "the saddle's energy from the gas, in eV", "methods_and_checks": ["Plane-wave PAW DFT on slabs in VASP 6.6.1, with no zero-point terms. A learned potential proposed the structures, r²SCAN+rVV10 converged them, and any other method is a single point on those. This sort of step missed our check against measurements. Against 4 measured apparent activation energies, of silanes with silica's OH and of water with Al–CH₃, with zero-point terms added, r²SCAN+rVV10 was off by 0.27 eV on average (31% of their mean size), and too low in 2. On the same structures the error was 0.26 eV (30%) in HSE06-D3(BJ), 0.28 eV (33%) in rev-vdW-DF2, 0.48 eV (56%) in RPBE. Of 5 differences over 0.3 eV between those cases, r²SCAN+rVV10 had the right sign in 3, and was off by 0.45 eV (55%) on average. One reference was measured in supercritical CO₂, and one is our slope through two measured rates. No barrier of a metal precursor, or on a nitride, was checked. As a rough test of energies, one molecule's ligand exchanges in r²SCAN+rVV10 released this share of a whole cycle's measured heat, which includes the film's condensation: 72% for Al₂O₃. These checks, and any counts of repeated searches, are from calculations in our DFT code, another code. On our DFT code's structures for 81 cases, VASP's barriers and energies differed from that code's by a mean 0.016 eV in r²SCAN+rVV10 (1.4% of their mean size), by 0.009 eV or less in HSE06-D3(BJ) and RPBE (under 1%), and by 0.031 eV in rev-vdW-DF2 (3%). In the 38 quickest of 64 cases that were repeated whole, r²SCAN+rVV10's values differed by a median 0.013 eV (1%). But three of those searches ended with another path or site, and had values up to fourfold, or 1.5 eV, apart. RPBE has no dispersion term, so can put a state that dispersion binds, as it does a large adsorbed molecule, far too high. The methods' agreement is therefore also counted without it."], "members": [{"member": "amorphous InGaZnO₄ with 6.9 OH per nm²", "note": "Its own record lists a doubt. It lies at whichever site of one amorphous patch its own search chose, so a difference from another member can be that of their sites.", "r²SCAN+rVV10": 0.58, "HSE06-D3(BJ)": 0.75, "rev-vdW-DF2": 0.67, "RPBE": 1.01}, {"member": "α-cristobalite SiO₂(101) with 4.9 single silanols per nm²", "r²SCAN+rVV10": 0.5, "HSE06-D3(BJ)": 0.67, "rev-vdW-DF2": 0.57, "RPBE": 0.93}], "agreement": {"margin": 0.03, "all methods but RPBE": {"on_each_member's_sign": {"agree": 2, "disagree": 0}, "on_each_pair's_order": {"agree": 1, "disagree": 0}}, "all methods": {"on_each_member's_sign": {"agree": 2, "disagree": 0}, "on_each_pair's_order": {"agree": 1, "disagree": 0}}, "HSE06-D3(BJ) against r²SCAN+rVV10": {"on_each_member's_sign": {"agree": 2, "disagree": 0}, "on_each_pair's_order": {"agree": 1, "disagree": 0}, "mean_difference": 0.17, "mean_absolute_difference_as_percent_of_the_mean_size": 31.5, "mean_absolute_difference_in_changes_between_members_as_percent_of_their_mean_size": 0.0}, "rev-vdW-DF2 against r²SCAN+rVV10": {"on_each_member's_sign": {"agree": 2, "disagree": 0}, "on_each_pair's_order": {"agree": 1, "disagree": 0}, "mean_difference": 0.08, "mean_absolute_difference_as_percent_of_the_mean_size": 14.8, "mean_absolute_difference_in_changes_between_members_as_percent_of_their_mean_size": 25.0}, "RPBE against r²SCAN+rVV10": {"on_each_member's_sign": {"agree": 2, "disagree": 0}, "on_each_pair's_order": {"agree": 1, "disagree": 0}, "mean_difference": 0.43, "mean_absolute_difference_as_percent_of_the_mean_size": 79.6, "mean_absolute_difference_in_changes_between_members_as_percent_of_their_mean_size": 0.0}}}, {"quantity": "the adsorption energy, in eV", "methods_and_checks": ["Plane-wave PAW DFT on slabs in VASP 6.6.1, with no zero-point terms. A learned potential proposed the structures, r²SCAN+rVV10 converged them, and any other method is a single point on those. This sort of step missed our check against measurements. Against 4 measured apparent activation energies, of silanes with silica's OH and of water with Al–CH₃, with zero-point terms added, r²SCAN+rVV10 was off by 0.27 eV on average (31% of their mean size), and too low in 2. On the same structures the error was 0.26 eV (30%) in HSE06-D3(BJ), 0.28 eV (33%) in rev-vdW-DF2, 0.48 eV (56%) in RPBE. Of 5 differences over 0.3 eV between those cases, r²SCAN+rVV10 had the right sign in 3, and was off by 0.45 eV (55%) on average. One reference was measured in supercritical CO₂, and one is our slope through two measured rates. No barrier of a metal precursor, or on a nitride, was checked. As a rough test of energies, one molecule's ligand exchanges in r²SCAN+rVV10 released this share of a whole cycle's measured heat, which includes the film's condensation: 72% for Al₂O₃. These checks, and any counts of repeated searches, are from calculations in our DFT code, another code. On our DFT code's structures for 81 cases, VASP's barriers and energies differed from that code's by a mean 0.016 eV in r²SCAN+rVV10 (1.4% of their mean size), by 0.009 eV or less in HSE06-D3(BJ) and RPBE (under 1%), and by 0.031 eV in rev-vdW-DF2 (3%). In the 38 quickest of 64 cases that were repeated whole, r²SCAN+rVV10's values differed by a median 0.013 eV (1%). But three of those searches ended with another path or site, and had values up to fourfold, or 1.5 eV, apart. RPBE has no dispersion term, so can put a state that dispersion binds, as it does a large adsorbed molecule, far too high. The methods' agreement is therefore also counted without it."], "members": [{"member": "amorphous InGaZnO₄ with 6.9 OH per nm²", "note": "Its own record lists a doubt. It lies at whichever site of one amorphous patch its own search chose, so a difference from another member can be that of their sites.", "r²SCAN+rVV10": -0.95, "HSE06-D3(BJ)": -0.79, "rev-vdW-DF2": -0.77, "RPBE": -0.2}, {"member": "α-cristobalite SiO₂(101) with 4.9 single silanols per nm²", "r²SCAN+rVV10": -0.75, "HSE06-D3(BJ)": -0.72, "rev-vdW-DF2": -0.66, "RPBE": -0.34}], "agreement": {"margin": 0.03, "all methods but RPBE": {"on_each_member's_sign": {"agree": 2, "disagree": 0}, "on_each_pair's_order": {"agree": 1, "disagree": 0}}, "all methods": {"on_each_member's_sign": {"agree": 2, "disagree": 0}, "on_each_pair's_order": {"agree": 0, "disagree": 1}}, "HSE06-D3(BJ) against r²SCAN+rVV10": {"on_each_member's_sign": {"agree": 2, "disagree": 0}, "on_each_pair's_order": {"agree": 1, "disagree": 0}, "mean_difference": 0.095, "mean_absolute_difference_as_percent_of_the_mean_size": 11.2, "mean_absolute_difference_in_changes_between_members_as_percent_of_their_mean_size": 65.0}, "rev-vdW-DF2 against r²SCAN+rVV10": {"on_each_member's_sign": {"agree": 2, "disagree": 0}, "on_each_pair's_order": {"agree": 1, "disagree": 0}, "mean_difference": 0.135, "mean_absolute_difference_as_percent_of_the_mean_size": 15.9, "mean_absolute_difference_in_changes_between_members_as_percent_of_their_mean_size": 45.0}, "RPBE against r²SCAN+rVV10": {"on_each_member's_sign": {"agree": 2, "disagree": 0}, "on_each_pair's_order": {"agree": 0, "disagree": 1}, "mean_difference": 0.58, "mean_absolute_difference_as_percent_of_the_mean_size": 68.2, "mean_absolute_difference_in_changes_between_members_as_percent_of_their_mean_size": 170.0}}}, {"quantity": "the reaction energy, in eV", "methods_and_checks": ["Plane-wave PAW DFT on slabs in VASP 6.6.1, with no zero-point terms. A learned potential proposed the structures, r²SCAN+rVV10 converged them, and any other method is a single point on those. This sort of step missed our check against measurements. Against 4 measured apparent activation energies, of silanes with silica's OH and of water with Al–CH₃, with zero-point terms added, r²SCAN+rVV10 was off by 0.27 eV on average (31% of their mean size), and too low in 2. On the same structures the error was 0.26 eV (30%) in HSE06-D3(BJ), 0.28 eV (33%) in rev-vdW-DF2, 0.48 eV (56%) in RPBE. Of 5 differences over 0.3 eV between those cases, r²SCAN+rVV10 had the right sign in 3, and was off by 0.45 eV (55%) on average. One reference was measured in supercritical CO₂, and one is our slope through two measured rates. No barrier of a metal precursor, or on a nitride, was checked. As a rough test of energies, one molecule's ligand exchanges in r²SCAN+rVV10 released this share of a whole cycle's measured heat, which includes the film's condensation: 72% for Al₂O₃. These checks, and any counts of repeated searches, are from calculations in our DFT code, another code. On our DFT code's structures for 81 cases, VASP's barriers and energies differed from that code's by a mean 0.016 eV in r²SCAN+rVV10 (1.4% of their mean size), by 0.009 eV or less in HSE06-D3(BJ) and RPBE (under 1%), and by 0.031 eV in rev-vdW-DF2 (3%). In the 38 quickest of 64 cases that were repeated whole, r²SCAN+rVV10's values differed by a median 0.013 eV (1%). But three of those searches ended with another path or site, and had values up to fourfold, or 1.5 eV, apart. RPBE has no dispersion term, so can put a state that dispersion binds, as it does a large adsorbed molecule, far too high. The methods' agreement is therefore also counted without it."], "members": [{"member": "amorphous InGaZnO₄ with 6.9 OH per nm²", "note": "Its own record lists a doubt. It lies at whichever site of one amorphous patch its own search chose, so a difference from another member can be that of their sites.", "r²SCAN+rVV10": -1.31, "HSE06-D3(BJ)": -1.05, "rev-vdW-DF2": -1.13, "RPBE": -0.96}, {"member": "α-cristobalite SiO₂(101) with 4.9 single silanols per nm²", "r²SCAN+rVV10": -0.99, "HSE06-D3(BJ)": -0.87, "rev-vdW-DF2": -0.89, "RPBE": -1.14}], "agreement": {"margin": 0.03, "all methods but RPBE": {"on_each_member's_sign": {"agree": 2, "disagree": 0}, "on_each_pair's_order": {"agree": 1, "disagree": 0}}, "all methods": {"on_each_member's_sign": {"agree": 2, "disagree": 0}, "on_each_pair's_order": {"agree": 0, "disagree": 1}}, "HSE06-D3(BJ) against r²SCAN+rVV10": {"on_each_member's_sign": {"agree": 2, "disagree": 0}, "on_each_pair's_order": {"agree": 1, "disagree": 0}, "mean_difference": 0.19, "mean_absolute_difference_as_percent_of_the_mean_size": 16.5, "mean_absolute_difference_in_changes_between_members_as_percent_of_their_mean_size": 43.8}, "rev-vdW-DF2 against r²SCAN+rVV10": {"on_each_member's_sign": {"agree": 2, "disagree": 0}, "on_each_pair's_order": {"agree": 1, "disagree": 0}, "mean_difference": 0.14, "mean_absolute_difference_as_percent_of_the_mean_size": 12.2, "mean_absolute_difference_in_changes_between_members_as_percent_of_their_mean_size": 25.0}, "RPBE against r²SCAN+rVV10": {"on_each_member's_sign": {"agree": 2, "disagree": 0}, "on_each_pair's_order": {"agree": 0, "disagree": 1}, "mean_difference": 0.1, "mean_absolute_difference_as_percent_of_the_mean_size": 21.7, "mean_absolute_difference_in_changes_between_members_as_percent_of_their_mean_size": 156.2}}}]}